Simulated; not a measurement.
{"formula": "CuZnGa4", "space_group": "I4/mcm", "property": "Bader charges", "method": {"name": "r²SCAN, with Bader's analysis of the density", "program": "our DFT code", "known_error": "In our tests on over 100 crystals, our DFT code's and VASP's mean charges of an element differed by 0.01 e in the median, and by about 0.3 e at most, in perchlorates, where our DFT code's match a calculation with all the electrons."}, "notes": ["A Bader charge is not an oxidation state: in a salt it's usually smaller, and in an alloy it also counts how the atoms share the space.", "Our own script averages the atoms' charges, and gives any maximum of the density on a bond between two like atoms of a non-metal or metalloid to those atoms.", "Electrons between the atoms, as in an electride, count as an atom's unless the density has a maximum there."], "structure": {"cell": {"a": 6.231, "c": 9.879}, "sites": [["Cu", "4a", 0, 0, 0.25], ["Zn", "4c", 0, 0, 0], ["Ga", "16l", 0.1509, 0.6509, 0.1384]], "relaxed_in": "r²SCAN", "starting_structure": "a calculated one from the Alexandria database"}, "values": {"mean_charges_e": {"Cu": -0.41, "Zn": 0.09, "Ga": 0.08}, "mean_basin_volumes_Å3": {"Cu": 13.7, "Zn": 14.4, "Ga": 16.9}}, "ground_state": {"method": "r²SCAN", "program": "our DFT code", "energy_above_hull_meV_per_atom": 40, "magnetic_order": "none"}, "run_times": {"this_property": ["Our DFT code, r²SCAN single point with Bader charges (12 atoms, 8×8×8 k-mesh): 32 s on 4 vCPUs (AMD EPYC)."]}}